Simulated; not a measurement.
{"formula": "Pd4AgS", "space_group": "C2/c", "property": "orbital make-up of the electronic states", "method": {"name": "r²SCAN, with Löwdin's projections of the states", "program": "our DFT code", "known_error": "In our tests on 61 crystals, our DFT code and VASP agreed within 0.05 eV on a centre and 1 point on a share nine times in ten, but another choice of orbitals often changes a share by 10 to 60% of itself, and typically moves a centre by 0.1 eV, or by 0.3 for an early metal's d and 0.7 for a metal's p."}, "notes": ["Our DFT code projects the states on free atoms' orbitals, made orthogonal by Löwdin's method, and our own script averages over energy, so counts and shares are approximate.", "A shell's centre is the mean energy of the middle 80% of its filled states, over all its element's atoms, and its marks are the means around their 10% and 90% points. Its count includes its share of the bonds, so a formally empty shell has one too.", "Energies are from the Fermi level, and states are counted down to −12 eV, or −17 for S 3p. A shell may have gaps between its marks, so its centre is a mean and needn't be a level. Weight in a distant band can pull a mark far out, and the centre too.", "Densities of states are of both spins, and are converged to about 5%, except beside narrow peaks and in dips. Those at the Fermi level are averaged over about 0.1 eV, so beside a steep edge they take in its tail.", "The rest of the states lies in shells that aren't named, such as most elements' outer s, or in no orbital, as between the atoms. Most metals' empty p shells aren't projected on, so their neighbours' counts and shares take in part of that weight."], "values": {"filled_shells": {"Pd 4d": {"electrons_per_atom": 9.3, "centre_eV": -2.77, "lower_mark_eV": -5.1, "upper_mark_eV": -1.1}, "Ag 4d": {"electrons_per_atom": 9.9, "centre_eV": -4.2, "lower_mark_eV": -5.1, "upper_mark_eV": -2.2}, "S 3p": {"electrons_per_atom": 4.2, "centre_eV": -6.32, "lower_mark_eV": -7.7, "upper_mark_eV": -1.3}}, "states_at_the_fermi_level_per_eV_per_atom": 0.48, "mean_states_per_eV_per_atom_in_ranges_from_the_fermi_level": {"−1.5 to 0 eV": 0.91, "−0.3 to 0 eV": 0.48, "0 to 0.3 eV": 0.47, "0 to 1.5 eV": 0.38}, "shares_at_the_fermi_level_percent": {"Pd 4d": 56, "S 3p": 20, "Ag 4d": 2, "the rest": 23}, "states_at_the_fermi_level_per_eV_per_atom_of_its_element": {"Pd 4d": 0.4, "Ag 4d": 0.065, "S 3p": 0.57}}, "structure": {"cell": {"a": 13.428, "b": 5.316, "c": 5.484, "beta": 101.73}, "sites": [["Pd", "8f", 0.0885, 0.0849, 0.9368], ["Pd", "8f", 0.1774, 0.3861, 0.6057], ["Ag", "4e", 0, 0.4049, 0.25], ["S", "4c", 0.25, 0.25, 0]], "relaxed_in": "r²SCAN", "starting_structure": "a calculated one from the Alexandria database"}, "ground_state": {"method": "r²SCAN", "program": "our DFT code", "energy_above_hull_meV_per_atom": 78, "magnetic_order": "none"}, "notes_on_the_results": {"notes": ["Within 1.5 eV of the Fermi level the density of states, per eV and atom and averaged over about 0.1 eV, is highest (1.69) at −1.25 eV. Within 1.5 eV of the Fermi level it is lowest (0.19) at the upper end of that range."]}, "run_times": {"this_property": ["Our DFT code, r²SCAN single point with density of states (12 atoms, 7×7×7 k-mesh, 2,028-point k-mesh for the density of states): 1.7 min on 16 vCPUs (Intel Xeon)."]}}